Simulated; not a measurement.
{"formula": "MgHfRhIr", "space_group": "F-43m", "property": "Bader charges", "method": {"name": "r²SCAN, with Bader's analysis of the density", "program": "our DFT code", "known_error": "In our tests on over 100 crystals, our DFT code's and VASP's mean charges of an element differed by 0.01 e in the median, and by about 0.3 e at most, in perchlorates, where our DFT code's match a calculation with all the electrons."}, "notes": ["A Bader charge is not an oxidation state: in a salt it's usually smaller, and in an alloy it also counts how the atoms share the space.", "Our own script averages the atoms' charges, and gives any maximum of the density on a bond between two like atoms of a non-metal or metalloid to those atoms.", "Electrons between the atoms, as in an electride, count as an atom's unless the density has a maximum there.", "The values leave out spin–orbit coupling."], "structure": {"cell": {"a": 6.34}, "sites": [["Mg", "4a", 0, 0, 0], ["Hf", "4b", 0.5, 0.5, 0.5], ["Rh", "4c", 0.25, 0.25, 0.25], ["Ir", "4d", 0.75, 0.75, 0.75]], "relaxed_in": "r²SCAN", "starting_structure": "a calculated one from the Open Quantum Materials Database"}, "values": {"mean_charges_e": {"Mg": 1.6, "Hf": 1.75, "Rh": -1.31, "Ir": -2.04}, "mean_basin_volumes_Å3": {"Mg": 5.0, "Hf": 12.3, "Rh": 21.1, "Ir": 25.3}}, "ground_state": {"method": "r²SCAN", "program": "our DFT code", "energy_above_hull_meV_per_atom": 0, "magnetic_order": "none"}, "run_times": {"this_property": ["Our DFT code, r²SCAN single point with Bader charges (4 atoms, 15×15×15 k-mesh): 17 s on 4 vCPUs (AMD EPYC)."]}}